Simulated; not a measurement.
{"reaction": "Zn(NMe2)(OiPr) → Zn(OiPr) + NMe2", "what": "Loss of NMe2 from (dimethylamido)(isopropoxo)zinc as a radical, in the gas", "ligands": {"NMe2": "dimethylamido", "OiPr": "isopropoxo"}, "about": "Each species is calculated as one uncharged molecule in vacuum, in its lowest form found, whatever its form in a real solid, liquid or vapour. Molecules are chosen to fill series, and some have never been made.", "series": ["Loss of X from Zn(OiPr)X as a radical, in the gas", "Loss of NMe2 from Zn(NMe2)Z as a radical, in the gas"], "method": {"program": "The DFT code, in Gaussian basis sets, with all electrons and scalar relativity (X2C).", "structures": "Shapes, conformers and spins were searched with the learned potential OrbMol-v2. The lowest few of each spin were then relaxed in PBE0-D3(BJ), which also gave the harmonic vibrations. That used x2c-TZVPPall on C and H, and the energies' basis on other atoms.", "energies": "Single points on those structures, each with a search for lower electronic states, in x2c-TZVPPall (quadruple zeta from K on) with added diffuse functions, and with no counterpoise correction. Open shells are unrestricted, and so is a singlet where that lowers it. Each species has the spin that is lowest in ωB97M-V, which is the main method. ωB97M(2) is a double hybrid.", "CCSD(T)": "On restricted Hartree–Fock orbitals, in x2c-TZVPPall, plus MP2's change on going to x2c-QZVPPall with added diffuse functions. Hf to Hg instead have cc-pwCVTZ-PP and cc-pwCVQZ-PP, with core potentials. The valence is correlated, with any shells just under it, and the rest is frozen. It isn't extrapolated to a complete basis.", "thermal_terms": "An ideal gas at 1 bar, of rigid rotors with PBE0-D3(BJ)'s unscaled harmonic vibrations. The entropy of modes under about 100 cm⁻¹ is damped by Grimme's formula. Only one conformer counts, so entropies and free energies of floppy molecules are rough. All the methods share these terms, and the spin–orbit shift.", "charges_and_bond_orders": "Intrinsic charges and spin populations come from the DFT code's own form of intrinsic atomic orbitals, and bond orders are Wiberg–Mayer indices in similar orbitals.", "spin_orbit_coupling": "Only degenerate radicals' first-order lowering is counted, from their PBE0 orbitals, or for a free atom from the DFT code's built-in PBE atom."}, "check_against_measurements": "This reaction counts as unchecked, as the check had too few cases like it. On 36 measured main-group bond enthalpies (nearly all to H, halogens or alkyls, and none of them to Ga or In), ωB97M-V is off by a mean of 10 kJ/mol (3.1%), and passes the marks that were set beforehand.", "check_of_the_search": "Of 139 random reactions that were searched again, with 2.5 times the effort and other random starts, 0 of 263 species and 2 of 32 saddles came out over 4 kJ/mol lower. The largest fall in a barrier was 41 kJ/mol (13%). The reaction enthalpies moved by a mean of 0.1 kJ/mol (0.04%). That leaves out 1 whose repeat hadn't ended.", "products_less_reactants": {"enthalpy_at_298_K_kJ_per_mol": {"ωB97M-V": 280.6, "PBE0-D3(BJ)": 265.0, "r²SCAN-D4": 257.2, "ωB97M(2)": 289.4, "CCSD(T)": 298.7}, "agreement": "The 5 values agree on its sign. They span 42 kJ/mol, or 15% of ωB97M-V's.", "its_parts_kJ_per_mol": {"ωB97M-V electronic energy": 292.2, "spin–orbit shift": 0.0, "PBE0-D3(BJ) zero-point energy": -12.3, "heating to 298 K": 0.6}, "PBE0-D3(BJ)_entropy_at_298_K_J_per_mol_K": 171, "ωB97M-V_Gibbs_energy_at_1_bar_kJ_per_mol": {"298 K": 230, "500 K": 193, "700 K": 157}, "D3(BJ)_dispersion's_part_of_PBE0's_value_kJ_per_mol": 8.3}, "the_broken_bond_in_PBE0-D3(BJ)": {"ligand": "NMe2", "distances_Å": {"Zn–N": 1.787}, "bond_order": 0.54, "relaxed_force_constant_N_per_m": 369, "ligand's_intrinsic_charge_e": -0.66, "ligand's_Bader_charge_e": -0.52, "electronic_energy_to_part_the_unrelaxed_fragments_kJ_per_mol": 281, "their_relaxation_afterwards_kJ_per_mol": {"the rest": -4, "the ligand": -1}}, "ceilings_on_the_rate": {"method": "A rough ceiling, as no path was searched: the equilibrium constant, times the rate at which the two products would rejoin if every collision of hard spheres 5 Å across did so, and at most kT/h. A barrier to rejoining, a change of spin or the need to line up makes the real rate lower, perhaps by powers of ten. It's the forward rate alone, in the high-pressure limit, so a small molecule at a reactor's pressure can be far slower, and a surface far faster. The rates aren't checked against measurements, and an error of 10 kJ/mol changes one 8-fold at 300 °C. The methods share their entropies, whose error can be tenfold too, and isn't in the spread.", "200 °C": {"log10_of_the_rate_per_s": {"ωB97M-V": -12.0, "PBE0-D3(BJ)": -10.3, "r²SCAN-D4": -9.4, "ωB97M(2)": -13.0, "CCSD(T)": -14.0}, "spread_across_methods_in_powers_of_ten": 4.6, "in_ωB97M-V": {"set_by": "the products' parting", "ΔH_kJ_per_mol": 279, "log10_of_the_prefactor_of_exp(−ΔH/RT)_per_s": 18.8}}, "300 °C": {"log10_of_the_rate_per_s": {"ωB97M-V": -6.6, "PBE0-D3(BJ)": -5.2, "r²SCAN-D4": -4.5, "ωB97M(2)": -7.4, "CCSD(T)": -8.2}, "spread_across_methods_in_powers_of_ten": 3.8, "in_ωB97M-V": {"set_by": "the products' parting", "ΔH_kJ_per_mol": 278, "log10_of_the_prefactor_of_exp(−ΔH/RT)_per_s": 18.7}}, "400 °C": {"log10_of_the_rate_per_s": {"ωB97M-V": -2.8, "PBE0-D3(BJ)": -1.6, "r²SCAN-D4": -1.0, "ωB97M(2)": -3.5, "CCSD(T)": -4.2}, "spread_across_methods_in_powers_of_ten": 3.2, "in_ωB97M-V": {"set_by": "the products' parting", "ΔH_kJ_per_mol": 277, "log10_of_the_prefactor_of_exp(−ΔH/RT)_per_s": 18.7}}}, "species": [{"species": "Zn(NMe2)(OiPr)", "name": "(dimethylamido)(isopropoxo)zinc", "formula": "C5H13NOZn", "spin": "singlet", "starts_relaxed": {"by the learned potential": 32, "by DFT, until clearly higher": 3}, "in_PBE0-D3(BJ)": {"bonds_to_the_centre": [{"ligand": "NMe2", "count": 1, "distances_Å": {"Zn–N": 1.787}, "bond_order": 0.54, "relaxed_force_constant_N_per_m": 369, "ligand's_intrinsic_charge_e": -0.66}, {"ligand": "OiPr", "count": 1, "distances_Å": {"Zn–O": 1.762}, "bond_order": 0.46, "relaxed_force_constant_N_per_m": 350, "ligand's_intrinsic_charge_e": -0.72}], "angles_degrees": {"N–Zn–O": [175]}, "centre's_charge_e": {"intrinsic": 1.37, "Bader": 1.14}, "dipole_moment_D": 1.11, "highest_filled_level_eV": -5.82, "orbital_gap_eV": 5.32, "zero_point_energy_kJ_per_mol": 469.4, "entropy_at_298_K_J_per_mol_K": 456, "strongest_harmonic_infrared_bands_[cm⁻¹,km/mol]": [[1022, 119], [1196, 129], [2956, 270], [2979, 129], [3103, 83]], "atoms_Å": "Zn 0.000 0.000 0.000; C 2.398 -0.989 -1.170; N 1.388 -1.115 -0.155; C 1.640 -2.205 0.748; H 2.188 -0.153 -1.841; H 3.396 -0.820 -0.737; H 2.467 -1.896 -1.790; H 1.673 -3.171 0.221; H 0.863 -2.278 1.512; H 2.603 -2.092 1.269; C -1.217 2.042 2.243; C -1.470 2.232 0.758; C -0.500 3.230 0.151; O -1.444 1.007 0.070; H -1.913 1.312 2.657; H -0.196 1.677 2.408; H -1.327 2.979 2.794; H -2.489 2.624 0.632; H -0.689 3.341 -0.917; H -0.583 4.211 0.624; H 0.531 2.882 0.285"}}, {"species": "Zn(OiPr)", "name": "isopropoxozinc", "formula": "C3H7OZn", "spin": "doublet", "⟨S²⟩_in_ωB97M-V": 0.754, "starts_relaxed": {"by the learned potential": 24, "by DFT, until clearly higher": 2}, "in_PBE0-D3(BJ)": {"bonds_to_the_centre": [{"ligand": "OiPr", "count": 1, "distances_Å": {"Zn–O": 1.825}, "bond_order": 0.49, "relaxed_force_constant_N_per_m": 228, "ligand's_intrinsic_charge_e": -0.74}], "centre's_charge_e": {"intrinsic": 0.74, "Bader": 0.58}, "centre's_intrinsic_spin_population": 0.74, "dipole_moment_D": 1.23, "highest_filled_level_eV": -6.05, "orbital_gap_eV": 3.05, "zero_point_energy_kJ_per_mol": 254.3, "entropy_at_298_K_J_per_mol_K": 348, "strongest_harmonic_infrared_bands_[cm⁻¹,km/mol]": [[1001, 43], [1194, 81], [1339, 42], [3103, 77], [3132, 41]], "atoms_Å": "Zn 0.000 0.000 0.000; C -1.470 -2.807 -1.050; C -0.114 -2.365 -1.573; C 1.021 -3.063 -0.843; O 0.027 -0.971 -1.545; H -1.553 -2.578 0.019; H -1.617 -3.882 -1.173; H -2.269 -2.283 -1.575; H -0.054 -2.645 -2.636; H 0.967 -4.148 -0.959; H 1.985 -2.720 -1.222; H 0.974 -2.838 0.229"}}, {"species": "NMe2", "name": "dimethylaminyl radical", "formula": "C2H6N", "smiles": "C[N]C", "spin": "doublet", "⟨S²⟩_in_ωB97M-V": 0.754}], "run_times": ["search over shapes, conformers and spins, with the learned potential OrbMol-v2, 3 runs (9 to 21 atoms): 11 to 77 s each on 4 vCPUs (AMD EPYC).", "PBE0-D3(BJ) relaxations and vibrations, in the DFT code (21 atoms): 200 s on 8 vCPUs (AMD EPYC).", "single points in four functionals, with PBE0's charges and bond orders, in the DFT code (21 atoms): 136 s on 8 vCPUs (AMD EPYC).", "PBE0-D3(BJ) relaxations and vibrations, in the DFT code, 2 runs (9 to 12 atoms): 16 to 147 s each on 4 vCPUs (AMD EPYC).", "single points in four functionals, with PBE0's charges and bond orders, in the DFT code, 2 runs (9 to 12 atoms): 31 to 75 s each on 4 vCPUs (AMD EPYC).", "CCSD(T) in a triple-zeta basis, and MP2 in a quadruple-zeta one, in the DFT code (21 atoms): 477 s on 32 vCPUs (AMD EPYC).", "CCSD(T) in a triple-zeta basis, and MP2 in a quadruple-zeta one, in the DFT code (12 atoms): 418 s on 16 vCPUs (Intel Xeon).", "CCSD(T) in a triple-zeta basis, and MP2 in a quadruple-zeta one, in the DFT code (9 atoms): 28 s on 8 vCPUs (AMD EPYC).", "PBE0-D3(BJ) single points of the two unrelaxed fragments, in the DFT code (12 atoms): 11 s on 4 vCPUs (AMD EPYC)."]}